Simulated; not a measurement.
{"formula": "BiCu2AlSe4", "space_group": "I-42m", "property": "relaxed structure and formation energy", "method": {"name": "r²SCAN+rVV10", "program": "dft", "known_error": "On compounds with a large volume per atom in our tests, it missed measured formation enthalpies by 0.06 eV per atom and volumes by 1.7% on average. Its competing phases and elements may have used one too. Put on one zero, their energies agreed within 0.13 meV per atom in nine of ten, but about one magnetic run in fifty ended in another state."}, "notes": ["A learned potential took the relaxation's first steps, and DFT finished it. No distortion of lower symmetry was looked for, except any that an order of spins or orbitals brings, so the crystal may be unstable against one.", "The values with spin–orbit coupling rest on a further run, with no atom moved. All the others leave it out. In our tests on four compounds of Pb, formation energies lay 0.12 eV per atom below measured enthalpies on average without the coupling, and 0.03 below with it.", "The hull is built from a list of measured and predicted phases of these elements, in the same method. Most of those were relaxed by a learned potential and then loosely by DFT, which in a few left the potential's cell as it was.", "In our tests the cohesive energies of 22 transition metals missed by 0.4 eV per atom on average, and a compound carries its elements' errors in proportion.", "Without spin–orbit coupling, which lowers free atoms of Tl, Pb, Bi and Po, the cohesive energy is too high.", "Our list of phases has no other structure of this formula, so none was compared.", "Its two gaps alone don't show whether spin–orbit coupling has inverted the bands.", "r²SCAN+rVV10 puts Cu's and Ag's filled d levels too high, so such a compound's gap is typically 0.6 to 1.1 eV too narrow, and can close.", "With spin–orbit coupling a gap in r²SCAN+rVV10 is usually too narrow, unless the bands are inverted, so it needn't be nearer the real one than the gap without."], "caution": "Some of these results are doubtful; see the notes after them.", "values": {"formation_energy_eV_per_atom": -0.447, "energy_above_hull_meV_per_atom": 87, "cohesive_energy_eV_per_atom": 3.62, "band_gap_eV": 0.39, "gap_is_direct": false, "least_direct_gap_eV": 0.72, "density_g_per_cm3": 5.84, "volume_Å3_per_atom": 24.13, "magnetic_order": "none", "formation_energy_with_spin_orbit_eV_per_atom": -0.423, "band_gap_with_spin_orbit_eV": 0.12, "least_direct_gap_with_spin_orbit_eV": 0.56, "dimensions_of_bonding": 3, "is_polar": false, "nearest_neighbours_Å": {"Al–Se": 2.4, "Cu–Se": 2.43, "Bi–Se": 2.83}, "neighbours": {"Bi": "4 Se at 2.83 Å [BiSe₄ tetrahedron]", "Cu": "4 Se at 2.43 Å [CuSe₄ tetrahedron, angles 104 to 120°]", "Al": "4 Se at 2.40 Å [AlSe₄ tetrahedron, angles 98 to 115°]", "Se": "1 Al at 2.40 Å, 2 Cu at 2.43 Å and 1 Bi at 2.83 Å"}, "lowest_mixture_of_other_formulas": [{"formula": "CuAlSe2", "space_group": "I-42d", "share_of_atoms": 0.5, "formation_energy_eV_per_atom": -0.737, "structure_is_from": "the Materials Project"}, {"formula": "Bi2Se3", "space_group": "R-3m", "share_of_atoms": 0.312, "formation_energy_eV_per_atom": -0.439, "structure_is_from": "the Materials Project"}, {"formula": "Cu3Se2", "space_group": "P-42_1m", "share_of_atoms": 0.156, "formation_energy_eV_per_atom": -0.182, "structure_is_from": "the Materials Project"}, {"formula": "Cu", "share_of_atoms": 0.031}], "energy_above_that_mixture_meV_per_atom": 87}, "structure": {"cell": {"a": 5.896, "c": 11.106}, "sites": [["Bi", "2a", 0, 0, 0], ["Cu", "4d", 0, 0.5, 0.25], ["Al", "2b", 0, 0, 0.5], ["Se", "8i", 0.2176, 0.2176, 0.359]], "relaxed_in": "r²SCAN+rVV10", "before_relaxation": {"source": "a calculated one from the Alexandria database", "space_group": "I-42m", "cell": {"a": 5.95, "c": 11.364}, "sites": [["Bi", "2a", 0, 0, 0], ["Cu", "4d", 0, 0.5, 0.25], ["Al", "2b", 0, 0, 0.5], ["Se", "8i", 0.2182, 0.2182, 0.3598]]}}, "notes_on_the_results": {"notes": ["With a gap as narrow as this crystal's, r²SCAN+rVV10 can put the wrong valley lowest, as it does in Ge.", "Through its 4 Se, Bi shares corners with 8 Cu and 4 Al. Through its 4 Se, Cu shares corners with 4 Bi, 4 Cu (Cu–Se–Cu 118°) and 4 Al. Through its 4 Se, Al shares corners with 4 Bi and 8 Cu.", "The formation energy is relative to rhombohedral Bi, fcc Cu, fcc Al and trigonal Se.", "No moments survive from a start with parallel spins.", "The band gap is indirect, from the zone-boundary point k = (0.5, 0, 0.5) to the zone-boundary point k = (0, 0, 1). The least direct gap lies at Γ. Here k is in the reciprocal axes of the conventional cell."]}, "run_times": {"relaxation_and_ground_state": ["The learned potential PET-MAD, first guess at the structure, which DFT may not use (8 atoms): 11 s on 4 vCPUs (AMD EPYC).", "r²SCAN+rVV10 single point, 4 runs (8 atoms): from 11 s (75 k-points) to 18 s (200 k-points) on 4 vCPUs (AMD EPYC), summing to 56 s.", "r²SCAN+rVV10 relaxation (8 atoms, 5×5×5 k-mesh, 5 steps): 20 s on 4 vCPUs (AMD EPYC).", "r²SCAN+rVV10 single point with band energies, 2 runs (8 atoms, 147 k-points): 13 s (bands at 11 k-points) and 30 s (bands at 70 k-points) on 4 vCPUs (AMD EPYC).", "r²SCAN+rVV10+SOC single point with band energies, 2 runs (8 atoms, 75 k-points): 11 s (bands at 9 k-points) and 21 s (with a search for the band edges over many further k-points) on 16 vCPUs (AMD EPYC).", "Together these used 17 vCPU-minutes."]}}